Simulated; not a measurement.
{"formula": "La(CO3)F", "space_group": "P-62m", "property": "self-trapping of a carrier as a small polaron", "of": {"carrier": "hole"}, "method": {"name": "r²SCAN supercell at one k-point, searched from several distortions in PBEsol, with the carrier's self-interaction avoided by taking its energy from an orbital of the distorted, neutral cell and its forces from a run with a twentieth of it, and corrected for the cell's size", "program": "VASP 6.6.1, with our DFT code for the permittivities, and pydefect 0.10.1 for the correction", "known_error": "In 34 cases in oxides and halides, of which only three were free holes, it agreed with measurement on whether a carrier traps itself."}, "notes": ["The remaining notes are on the crystal's structure and ground state.", "The gap in r²SCAN is typically 20 to 30% too narrow, by our tests."], "caution": "Some of these results are doubtful; see the notes after them.", "structure": {"cell": {"a": 7.254, "c": 4.922}, "sites": [["La", "3f", 0.3271, 0, 0], ["C", "3g", 0.6015, 0, 0.5], ["O", "3g", 0.4231, 0, 0.5], ["O", "6i", 0.6853, 0, 0.2715], ["F", "1a", 0, 0, 0], ["F", "2c", "1/3", "2/3", 0]], "relaxed_in": "r²SCAN", "starting_structure": "a calculated one from the Materials Project"}, "values": {"trapping_energy_eV": null}, "ground_state": {"method": "r²SCAN", "program": "our DFT code", "energy_above_hull_meV_per_atom": 0, "magnetic_order": "none"}, "notes_on_the_results": {"notes": ["The perfect crystal gains by a distortion that a defect or a carrier set off in another calculation, so it is probably unstable at 0 K, and these numbers are for the undistorted form.", "The supercell has 108 atoms, and its images lie 9.8 Å apart. In that cell, at one mean-value k-point, away from Γ, VASP relaxed six starting distortions with PBEsol, and then with r²SCAN the lowest that stayed localised. In r²SCAN, at that k-point, the undistorted cell's highest filled orbital is 95% on O, counting only what lies within spheres about the atoms. The hole's level is the energy of the highest filled orbital of the distorted, neutral cell.", "Self-trapping energy: not settled, since not every starting structure's relaxation finished, and one that didn't might have led to the lowest state.", "In the lowest localised structure that was reached in r²SCAN, by a relaxation that didn't finish, the hole gains 1.26 eV over a free one at the valence-band top, and its level lies 2.54 eV above that edge. That energy includes anything that the crystal would gain by the same distortion without the hole. These numbers, and the structure below, are only for information and may be wrong.", "The carrier is shared by two O, which close from 2.26 to 2.13 Å and hold 41% of its orbital each.", "These energies already include pydefect's correction for the cell's small size, mostly for the ions' polarisation beyond it. It lowers the hole's energy by 0.46 eV and deepens its level by 0.90 eV, but those parts depend on the supercell. The correction uses a high-frequency permittivity of 3.0 to 3.4 by axis, and a static permittivity of 12.6 to 13.6 by axis."]}, "run_times": {"this_property": ["Our DFT code, r²SCAN single point (18 atoms, 80 k-points): 11 s on 4 vCPUs (AMD EPYC).", "Our DFT code, r²SCAN DFPT Γ-point phonons, permittivity and Born charges with their ground state (18 atoms, 80 k-points, further k-points of its own for the field's response): 50 s on 16 vCPUs (AMD EPYC).", "pydefect, finite-size charge corrections, 8 runs: 2 to 5 s each on 4 vCPUs, summing to 24 s."]}}